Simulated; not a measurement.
{"formula": "Tl2VBr4Cl2", "space_group": "C2/m", "property": "altermagnetism and spin splitting", "method": {"name": "r²SCAN+U+rVV10 (U = 1 eV on V)", "program": "dft", "known_error": "Its classing of a given order agreed with a second analysis for all 137 antiferromagnets in our tests, so it is as sure as the calculated order and structure."}, "notes": ["These values belong to the calculated collinear order, which may well not be the real one, and another order would have others.", "The values leave out spin–orbit coupling.", "The remaining notes are on the crystal's structure and ground state.", "In our tests on five chlorides and bromides, the gap in r²SCAN with a U was up to 1.5 eV too narrow.", "r²SCAN+U+rVV10 can choose the wrong magnetic order, or give one to a crystal that really has none.", "A U can give moments to a compound with one d electron that really has none, as it does the metal SrVO₃, and VO₂, whose ions really pair."], "caution": "The crystal's structure or ground state is in some doubt; see the notes after the results.", "structure": {"cell": {"a": 11.654, "b": 7.272, "c": 5.897, "beta": 94.21}, "sites": [["Tl", "4i", 0.3499, 0, 0.7389], ["V", "2a", 0, 0, 0], ["Br", "8j", 0.1046, 0.2479, 0.7969], ["Cl", "4i", 0.1399, 0, 0.2793]], "relaxed_in": "r²SCAN+U+rVV10 (U = 1 eV on V)", "starting_structure": "a calculated one from the Alexandria database"}, "values": {"is_altermagnet": false, "largest_spin_moment_within_a_sphere_μB": 1.0}, "ground_state": {"method": "r²SCAN+U+rVV10", "program": "dft", "energy_above_hull_meV_per_atom": 39, "magnetic_order": "antiferromagnetic", "kind_of_order_is_decided_in_this_method": false}, "notes_on_the_results": {"notes": ["In the calculated order, spins are parallel out to 5.90 Å, and opposed in half of the V–V pairs at 6.87 Å and in all at 7.27 Å. The real crystal's pattern can be another.", "It isn't an altermagnet, since a translation takes one spin's atoms to the other's, which makes the two spins' bands the same at every k-point. None of the orders that were searched is one.", "The remaining notes are on the crystal's structure and ground state.", "The crystal's strongest bonds, judged by their lengths, formed layers before its relaxation, and now form a three-dimensional network.", "The magnetic order is undecided, since the lowest states are too close to rank with confidence.", "The gap depends on the order: in r²SCAN+U+rVV10 and on the same k-points, another state, with a net moment of 1.0 μB per formula unit, has a gap that is 0.15 eV narrower."]}}